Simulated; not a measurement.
{"formula": "LaYPdAu", "space_group": "F-43m", "property": "optical response and colour of a metal", "method": {"name": "r²SCAN", "program": "dft", "known_error": "In our tests on 21 metals, its reflectance near 633 nm missed the measured one by 4 percentage points in the median, but by 19 to 28 in copper, TiN and AuAl₂, and in an earlier test by 38 in VN."}, "notes": ["The spectrum is that of independent particles, without local fields or spin–orbit coupling. The free electrons' damping isn't calculated, but taken as 0.1 eV. The transitions between bands are smeared by 0.1 eV, and their lifetimes, which would smooth peaks and dips, are left out.", "A reflectance is a flat surface's at normal incidence, and the colour is that of its mirror reflection in daylight. They and ε are means over polarisations. The film is free-standing and has that mean ε, and the sunlight is AM1.5G. The sphere is far smaller than the wavelength, and a value for a range is a mean over photon energy. The dip is the lowest clear local minimum from 390 to 750 nm, and its place is only rough.", "r²SCAN puts the filled d bands of Au too high, so any transitions from them begin too low, in a true metal by some tenths of an eV. r²SCAN misplaces the f levels of La, so the transitions from or to them are unreliable.", "The lowest plasmon is taken as the first energy at which ε₁ rises through zero with an ε₂ under 2, or under 5 if that zero is sharp. The strongest peak of energy loss can lie far higher. Over 8 eV ε₁ often grazes zero, so the plasmon can be many eV wide, and another zero could have counted. Its energy hasn't been tested against measurement."], "structure": {"cell": {"a": 7.283}, "sites": [["La", "4a", 0, 0, 0], ["Y", "4b", 0.5, 0.5, 0.5], ["Pd", "4c", 0.25, 0.25, 0.25], ["Au", "4d", 0.75, 0.75, 0.75]], "relaxed_in": "r²SCAN", "starting_structure": "a calculated one from the Alexandria database"}, "values": {"unscreened_plasma_energy_of_free_electrons_eV": 5.12, "lowest_plasmon_eV": 10.42, "interband_onset_eV": null, "reflectance_percent": {"450 nm": 48, "550 nm": 40, "633 nm": 36, "650 nm": 35}, "permittivity_at_633_nm": {"ε1": 1.7, "ε2": 8.5}, "dip_in_reflectance": {"wavelength_nm": 650, "reflectance_percent": 35}, "interband_ε2": {"0.5 eV": 56, "0.75 eV": 22, "1 eV": 14, "1.25 eV": 11, "1.5 eV": 7.5, "2 eV": 8.7, "3 eV": 7.7, "5 eV": 10}, "colour_CIELAB": {"L*": 69, "a*": 0, "b*": -7, "C*": 7}, "sunlight_absorbed_by_an_opaque_piece_percent": 42, "daylight_through_a_10_nm_film_percent": 40, "absorption_of_a_small_sphere_in_water_um2_per_um3": {"400 to 700 nm": 23, "700 to 1350 nm": 11}, "mean_interband_ε2_from_800_to_2500_nm": 18}, "ground_state": {"method": "r²SCAN", "program": "dft", "energy_above_hull_meV_per_atom": 102, "magnetic_order": "none"}, "notes_on_the_results": {"notes": ["The mean ε₁ first rises through zero at 1.85 eV, but with an ε₂ of 7.3 that is too damped to count as a plasmon. The lowest zero that is sharp, or has little loss, is the plasmon at 10.42 eV.", "Up to 8 eV, the mean ε₂ of the transitions between bands has local peaks of 13 at 2.6 eV and 11 at 5.1 eV. It is already over 1 at 0.3 eV, the lowest energy that is looked at, so no onset is given. A clear window, in which it stays under 1 just above the plasmon, is looked for only where the plasmon lies under 5 eV.", "Between 0.5 and 5 eV, a small sphere of it in water absorbs with its most prominent peak at 1.73 eV, where its cross-section for each volume is 26 μm² per μm³ and ε is −2.8 + 7.0i. By 5 eV that cross-section has risen further, to 41. The sphere's plasmon needs ε₁ near −3.5 and a small ε₂."]}, "run_times": {"this_property": ["r²SCAN single point with independent-particle optics (4 atoms, 9×9×9 k-mesh, 81 bands, k·p interpolation between the k-points): 71 s on 4 vCPUs (AMD EPYC)."]}}